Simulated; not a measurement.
{"formula": "LaYTe3", "space_group": "Cmcm", "property": "point defect", "of": {"defect": "interstitial La"}, "method": {"name": "HSE06 supercell at one k-point, with the atoms held where r²SCAN+rVV10 left them after a search in PBEsol, and corrected for its size", "program": "VASP 6.6.1, with our DFT code for the band gap and the permittivities, and pydefect 0.10.1 for the correction"}, "notes": ["Charges from +3 to +1 were calculated, in a supercell of 50 atoms whose images lie 10.9 Å apart. There, at one mean-value k-point, away from Γ, VASP relaxed six defect structures with PBEsol, and then, with r²SCAN+rVV10, the best at each charge that the defect held. A relaxation stops, often at its first step in the second functional, once it is predicted to gain under 4 meV more in the first or 8 meV in the second, and that gain is counted. One that runs out of steps may have up to 50 meV left. The size correction (after Kumagai and Oba) uses a static permittivity of 17 to 20 by axis.", "Only its likeliest places were calculated, so a lower one may have been missed. Only the nearest neighbours are listed, so longer bonds may be left out.", "A shallow level's depth isn't the hybrid's own, since the model takes its mass and permittivity from the study in r²SCAN.", "The remaining notes are on the crystal's structure and ground state.", "With spin–orbit coupling a gap in r²SCAN+rVV10 is usually too narrow, so it needn't be nearer the real one than the gap without."], "caution": "Some of these results are doubtful; see the notes after them.", "structure": {"cell": {"a": 4.362, "b": 14.216, "c": 10.85}, "sites": [["La", "4c", 0, 0.25, 0.25], ["Y", "4a", 0, 0, 0], ["Te", "4c", 0, 0.9134, 0.25], ["Te", "8f", 0, 0.3549, 0.562]], "relaxed_in": "r²SCAN+rVV10", "starting_structure": "a calculated one from the Alexandria database"}, "values": {"host_band_gap_eV": 0.57, "stable_charges": [3, 2, 1, 0], "further_charges_may_be_stable": true, "transition_levels": [{"charges": "+3/+2", "above_valence_band_eV": 0.37, "below_conduction_band_eV": 0.2, "kind": "shallow donor"}, {"charges": "+2/+1", "above_valence_band_eV": 0.48, "below_conduction_band_eV": 0.09, "kind": "shallow donor"}, {"charges": "+1/0", "above_valence_band_eV": 0.55, "below_conduction_band_eV": 0.02, "kind": "shallow donor"}]}, "ground_state": {"method": "r²SCAN+rVV10", "program": "our DFT code", "energy_above_hull_meV_per_atom": 5, "magnetic_order": "none"}, "notes_on_the_results": {"notes": ["VASP then ran HSE06 on two of the defect's structures and on the perfect cell, with the atoms held. Those are the states that were stable in r²SCAN or might become so, with any other spin that lay lowest in PBEsol but that neither of the two could hold, and the hybrid hasn't tested any other charge. The valence-band top is the perfect cell's highest level, moved by r²SCAN's step from its k-point to the true top, and the gap of 0.6 eV is HSE06's by our DFT code. These values leave out spin–orbit coupling, which narrows the ground state's gap by 0.17 eV.", "As the Fermi level rises through the gap, the defect's charge goes from +3 to +2, then +1, then 0. (+3/+2) is shallow: no deeper state of its electron was found, and a hydrogen-like model with a calculated band mass of 0.58 free-electron masses binds it by roughly 0.2 eV. (+2/+1) is shallow: no deeper state of its electron was found, and a hydrogen-like model with a calculated band mass of 0.58 free-electron masses binds it by roughly 0.088 eV. (+1/0) is shallow: no supercell had that charge, and a hydrogen-like model with a calculated band mass of 0.58 free-electron masses binds it by roughly 0.022 eV. No negative state was found to be stable in the gap.", "Counting from the valence-band top, the study from r²SCAN+rVV10's energies, in the same gap, has (+3/+2) shallow, about 0.2 eV from the conduction-band bottom by a hydrogen-like model; (+2/+1) shallow, about 0.088 eV from the conduction-band bottom by a hydrogen-like model; (+1/0) shallow, about 0.022 eV from the conduction-band bottom by a hydrogen-like model.", "At a charge of +3, it has 4 Te at 2.94 to 3.02 Å.", "In HSE06 some of the charge is in a band at a charge of +2, so that state is left out.", "Where La has a partly filled d or f shell, its levels are less sure, since its structures and spins come from semilocal functionals, and a hybrid too can misplace such a shell. Much of the conduction-band bottom lies on La, whose 4f levels r²SCAN+rVV10 misplaces, so the defect's levels are less sure than usual. No run was made at a charge of 0, so a deeper state there isn't ruled out. No run was made at a negative charge, since the search stops where PBEsol shows no level of the defect's own for more electrons, so such a state isn't ruled out.", "These further numbers aren't settled. A state at a charge of +2 isn't counted, since some of the charge is in a band. If it is counted, then by HSE06's own states, at +3 and +2, (+3/+2) lies 0.18 eV below the conduction-band bottom. The energy of so spread an electron depends on the cell. At its one k-point, the perfect crystal's lowest empty level lies 0.34 eV above the conduction-band bottom, and the electron gains up to 0.08 eV by exchange with itself.", "The remaining notes are on the crystal's structure and ground state.", "In r²SCAN+rVV10, a gap as narrow as this crystal's is often half the real one, or less."], "on_the_method": {"known_error": "This sort of defect wasn't checked systematically, but donors' levels deeper than 0.1 eV were 0.3 eV from measured ones on average, and anion vacancies' 0.5 eV."}}, "run_times": {"this_property": ["Our DFT code, r²SCAN single point, 2 runs (10 atoms): 12 s (48 k-points) and 18 s (108 k-points) on 4 vCPUs (AMD EPYC).", "Our DFT code, r²SCAN single point with band energies (10 atoms, 80 k-points, bands at 102 k-points): 14 s on 16 vCPUs (AMD EPYC).", "Our DFT code, r²SCAN single point with band energies (10 atoms, 80 k-points, bands at 19 k-points): 16 s on 4 vCPUs (AMD EPYC).", "Our DFT code, HSE06 single point with band energies (10 atoms, 48 k-points, bands at 1 k-point): 4.0 min on 16 vCPUs (AMD EPYC).", "Our DFT code, r²SCAN single point with band energies (10 atoms, 81 k-points, bands at 4 k-points): 12 s on 4 vCPUs (AMD EPYC).", "Our DFT code, r²SCAN DFPT Γ-point phonons, permittivity and Born charges with their ground state (10 atoms, 108 k-points, further k-points of its own for the field's response): 1.9 min on 16 vCPUs (AMD EPYC).", "pydefect, finite-size charge corrections, 9 runs: 2 to 3 s each on 4 vCPUs (AMD EPYC), summing to 22 s.", "Its runs, timed or not, include those on the perfect crystal, and the semilocal search for the defect's structures."]}}